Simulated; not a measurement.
{"material": "A free film of β (C2/m) Ga2O3 with (001) faces, 4 layers of cations thick, at its crystal's own lattice, bare", "series": ["A free film of β (C2/m) Ga2O3 with (001) faces, at its crystal's own lattice, bare. What changes is the thickness."], "method": "Plane-wave PAW DFT in VASP 6.6.1, with static nuclei and a 600 eV cutoff, on a neutral periodic film of Ga8O12 with 14 Å of vacuum and a dipole correction. It was cut from the crystal's r²SCAN+rVV10 structure (indexed on a cell of 12.246, 3.042 and 5.813 Å at 90.0°, 103.8° and 90.0°), with a face of 3.042 × 6.309 Å at 76.0°. Energies are on a 3×3 k-mesh that is shifted off Γ. Levels are on a 6×4 one with Γ, which can miss a band's edge, and so are HSE06's energies, as differences from r²SCAN+rVV10's. One-shot HSE06 is HSE06's energy and levels on r²SCAN+rVV10's orbitals, without self-consistency. There is no vibrational energy, substrate or electrode. The learned potential PET-MAD, with an electrostatic term of ours, relaxed 371 arrangements of a face on 2 cuts of the crystal, with the inside held, and then 50 whole films. It also relaxed 17 starts made from the forms that like films take at another thickness or strain, in a smaller cell or in a like compound. With steps from PET-MAD, r²SCAN+rVV10 relaxed 5 structures, and this is the lowest that keeps the phase. The others ended +0.03, +0.29, +0.29 and +1.19 eV from it. One that only DFT keeps may have little or no barrier against leaving its phase. No larger cell was searched, and no other phase unless this film or a like one fell into it. Every atom was free, with no symmetry. The other functionals' values are single points on that structure and on its crystal's. By our own marks, a film keeps its phase if at most a twentieth of its middle layers' bonds break, as few are new, and as vectors they lie within 0.35 Å of the crystal's on average. A bond that moves by over 1.2 Å counts as broken.", "known_errors": ["r²SCAN+rVV10's bare surface energies, as means over Wulff shapes, against 17 measured on oxides, nearly all by calorimetry on powders: 28% off on average (our mark is 25%), and 7 are too large in size; the changes between them are 79% off (mark 50%), and 37 of 49 go the right way. This missed our marks. The measurements disagree too: monoclinic ZrO2 has 3.45 J/m² by its heat of solution (Radha et al., 2009), and 1.93 by that of adsorbing water (Drazin and Castro, 2015).", "r²SCAN+rVV10's shifts of the outer atoms, against 18 from diffraction on TiO2, Al2O3, MgO and ZnO: 64% off on average (our mark is 40%), and 12 are too large in size; 16 of 18 have the right sign. This missed our marks.", "The crystals' ionisation energies in HSE06, one-shot or self-consistent, against 9 from photoemission on oxides and GaN: 7% off on average (our mark is 10%), and 3 are too large in size; the changes between them are 71% off (mark 50%), and 24 of 27 go the right way. This missed our marks.", "A search with twice the effort, from another seed, found a lower form, by over 0.02 J/m², in 0 of 40 bare films that keep their phase. The largest gain was 0.00 J/m², or 0% of their mean surface energy.", "The records give the forms so found, but a film with no such start may have missed as much.", "In PBEsol, Quantum ESPRESSO's energies for each area differ from VASP's by 1.1% on average, in 82 of our bare films.", "On average over the 11 of our bare Ga2O3 films that had both, one-shot HSE06 differs from self-consistent HSE06 by 0.3% in the energy for each area, +0.09 eV (+1.2%) in the ionisation energy and +0.02 eV (+0.5%) in the gap."], "thickness_at_the_crystal's_density_nm": 1.13, "r²SCAN+rVV10_phase": "Of the 26 bonds that its middle has as cut, it has broken 0, and it has made 0 new. As vectors they lie 0.18 Å from the crystal's. The coordination there is 4.7. So it keeps its phase.", "energies": {"about": "The film's energy over that of its crystal, for the area of its two faces, so it's their mean.", "surface_energy_J_per_m2": {"r²SCAN+rVV10": 1.571, "r²SCAN": 1.337, "PBEsol": 1.209, "LDA": 1.431, "one-shot HSE06": 1.147, "spread_as_percent_of_the_main_value": 27}, "the_compound's_usual_phase": "β (C2/m)", "the_film's_energy_over_that_phase's_crystal_meV_per_cation": {"r²SCAN+rVV10": 456.5, "r²SCAN": 388.6, "PBEsol": 351.5, "LDA": 416.0, "one-shot HSE06": 333.3}}, "r²SCAN+rVV10_stress": {"about": "The film's stress beyond its crystal's, as the mean of its two faces. It's positive where a face would shrink, and x is along the cell's first axis.", "surface_stress_N_per_m": {"xx": -3.01, "yy": 3.47, "xy": -0.01}}, "levels_eV": {"the_top's_vacuum_over_the_bottom's": {"r²SCAN+rVV10": -0.01, "r²SCAN": -0.01, "PBEsol": -0.01, "LDA": -0.01}, "about_the_edges": "Against the vacuum beside each face. The film's own edges are its last filled and first empty levels, wherever in the film they lie. The crystal's edges are those of the bulk, placed by the mean potential at the middle layers' cations, so they leave out surface states and confinement.", "the_film's_own_edges": {"r²SCAN+rVV10": {"top": {"ionisation_energy": 7.1, "electron_affinity": 5.42}, "bottom": {"ionisation_energy": 7.1, "electron_affinity": 5.43}, "gap": 1.67}, "one-shot HSE06": {"top": {"ionisation_energy": 7.96, "electron_affinity": 5.12}, "bottom": {"ionisation_energy": 7.97, "electron_affinity": 5.13}, "gap": 2.85}}, "the_crystal's_edges": {"r²SCAN+rVV10": {"top": {"ionisation_energy": 8.48, "electron_affinity": 5.53}, "bottom": {"ionisation_energy": 8.48, "electron_affinity": 5.54}, "gap": 2.94}, "one-shot HSE06": {"top": {"ionisation_energy": 9.32, "electron_affinity": 5.2}, "bottom": {"ionisation_energy": 9.33, "electron_affinity": 5.21}, "gap": 4.12}}}, "r²SCAN+rVV10_structure": {"about": "Coordinations are Hoppe's effective ones, with their weighted bond lengths. An anion's charge is Bader's, with its hydrogens'. A face's anions are those down to 1.2 Å under its outer layer of cations.", "space_group_within_0.05_A": "C2/m", "its_cut_leaves_two_like_faces": true, "the_crystal": {"coordination": 4.9, "bond_A": 1.931, "bader_charge_e": 1.95, "anions": ["4 O on 3 cations at 1.89 Å, -1.30 e", "2 O on 4 cations at 2.01 Å, -1.31 e"]}, "layers_of_cations_from_the_top": {"coordination": [3.9, 4.7, 4.7, 3.9], "bond_A": [1.867, 1.913, 1.913, 1.867], "bader_charge_e": [1.9, 1.95, 1.95, 1.9]}, "spacings_between_them_A": [2.942, 2.651, 2.942], "their_changes_from_the_crystal's_percent": [0.4, -2.3, 0.4], "each_face's_anions_and_any_foreign_ones_inside": {"top": ["1 O on 2 cations at 1.80 Å, -1.20 e", "2 O on 3 cations at 1.88 Å, -1.30 e"], "bottom": ["1 O on 2 cations at 1.80 Å, -1.20 e", "2 O on 3 cations at 1.88 Å, -1.30 e"]}, "cell_A": [[3.042, 0.0, 0.0], [1.521, 6.123, 0.0], [0.0, 0.0, 24.4]], "fractional_positions": {"O": "0.0869 0.8307 0.7127; 0.8040 0.3960 0.6875; 0.4675 0.0687 0.6321; 0.1795 0.6444 0.5972; 0.8492 0.3048 0.5525; 0.5476 0.9055 0.5137; 0.2090 0.5812 0.4863; 0.9074 0.1818 0.4475; 0.5773 0.8422 0.4028; 0.2890 0.4180 0.3679; 0.9530 0.0907 0.3125; 0.6699 0.6560 0.2873", "Ga": "0.9603 0.0830 0.6756; 0.2128 0.5784 0.6742; 0.4300 0.1433 0.5598; 0.6924 0.6185 0.5489; 0.0645 0.8680 0.4511; 0.3265 0.3434 0.4402; 0.5443 0.9083 0.3258; 0.7962 0.4036 0.3244"}}, "notes_on_the_results": {"doubts": ["It lies on another cut of the crystal than the one that breaks the fewest bonds, on which it ended higher or left its phase. Like films may lie on either cut, and a difference between them can be mainly due to that."]}, "run_times": ["a crystal's r²SCAN+rVV10 relaxation in VASP, with steps from PET-MAD, 2 runs (10 atoms): 616 to 629 s each on 16 vCPUs (AMD EPYC).", "a search of the faces with the learned potential PET-MAD, 3 runs (20 atoms): 63 to 196 s each on 16 vCPUs (AMD EPYC, Intel Xeon).", "a film's r²SCAN+rVV10 relaxation in VASP, with steps from PET-MAD, 5 runs (20 atoms): 401 to 1,613 s each on 16 vCPUs (AMD EPYC, Intel Xeon).", "relaxations with the learned potential PET-MAD, 5 runs (20 atoms): 14 to 34 s each on 8 vCPUs (AMD EPYC, Intel Xeon).", "a film's single points in VASP, in r²SCAN+rVV10, r²SCAN, PBEsol and the LDA, with Bader's charges by critic2 (20 atoms): 225 s on 16 vCPUs (AMD EPYC).", "a film's one-shot HSE06 single point in VASP, after one in r²SCAN+rVV10 (20 atoms): 254 s on 16 vCPUs (AMD EPYC).", "a crystal's single points in VASP, in r²SCAN+rVV10, r²SCAN, PBEsol and the LDA, with Bader's charges by critic2 (10 atoms): 252 s on 8 vCPUs (AMD EPYC).", "a crystal's one-shot HSE06 single point in VASP, after one in r²SCAN+rVV10, 2 runs (10 atoms): 401 to 464 s each on 16 vCPUs (AMD EPYC).", "a crystal's single points in VASP, in r²SCAN+rVV10, r²SCAN, PBEsol and the LDA, with Bader's charges by critic2 (10 atoms): 281 s on 16 vCPUs (Intel Xeon)."]}